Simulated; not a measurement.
{"formula": "K3OsH7", "space_group": "Fmm2", "property": "spin–orbit splittings at the band edges", "method": {"name": "r²SCAN with spin–orbit coupling", "program": "dft", "known_error": "In our tests on 11 semiconductors with no atom heavier than tellurium, r²SCAN's split-off energies were typically 5% under the measured ones (in Carrier and Wei, arXiv:cond-mat/0403409), while its gaps are usually too narrow, and its spin splittings have had only one test against measurement (Sakano et al., arXiv:1205.3005)."}, "notes": ["The bands, and so the gap, were made self-consistent with spin–orbit coupling, with no atom moved.", "Coordinates of k are in the reciprocal axes of the conventional cell.", "The remaining notes are on the crystal's structure and ground state.", "The gap in r²SCAN is typically 20 to 30% too narrow, by our tests.", "With spin–orbit coupling a gap in r²SCAN is usually too narrow, so it needn't be nearer the real one than the gap without."], "structure": {"cell": {"a": 8.327, "b": 8.837, "c": 8.149}, "sites": [["K", "4a", 0, 0, 0], ["K", "8b", 0.25, 0.25, 0.2358], ["Os", "4a", 0, 0, 0.4804], ["H", "4a", 0, 0, 0.6873], ["H", "8c", 0, 0.1955, 0.4808], ["H", "8d", 0.1141, 0, 0.3138], ["H", "8d", 0.193, 0, 0.5388]], "relaxed_in": "r²SCAN", "starting_structure": "a calculated one from the Alexandria database"}, "values": {"r²SCAN_gap_without_the_coupling_eV": 3.16, "r²SCAN_gap_with_the_coupling_eV": 3.04, "valence_top_at": "zone-boundary point k = (0, 1, 0)", "conduction_bottom_at": "zone-boundary point k = (0, 1, 0)", "valence_spin_splitting_meV": 0, "valence_spin_splitting_coefficient_α_eV_Å": "under 0.05", "conduction_spin_splitting_meV": 0, "conduction_spin_splitting_coefficient_α_eV_Å": "under 0.05"}, "ground_state": {"method": "r²SCAN", "program": "dft", "energy_above_hull_meV_per_atom": 8, "magnetic_order": "none"}, "notes_on_the_results": {"notes": ["Without the coupling, neither edge is a threefold level that lies clear of the other bands, so no split-off energy is given.", "Spins at the valence edge: the band's two branches lie within 1 meV of each other. Near the zone-boundary point k = (0, 1, 0) they have no splitting that is linear in k, or one with a coefficient under 0.05 eV Å. The fit gives about 0.010, which is too small to be resolved here.", "Spins at the conduction edge: the band's two branches lie within 1 meV of each other. Near the zone-boundary point k = (0, 1, 0) they have no splitting that is linear in k, or one with a coefficient under 0.05 eV Å. The fit gives about 0.011, which is too small to be resolved here.", "The remaining notes are on the crystal's structure and ground state.", "The crystal lies 8 meV per atom above another structure of this formula, one built by analogy with a form of Na₃OsH₇, in space group P4_2/mnm."]}, "run_times": {"this_property": ["r²SCAN+SOC single point with band energies (11 atoms, 4×4×4 k-mesh, with a search for the band edges over many further k-points): 13 s on 16 vCPUs (AMD EPYC)."]}}